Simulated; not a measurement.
{"formula": "Li4NbO4", "space_group": "I4/m", "property": "Bader charges", "method": {"name": "r²SCAN, with Bader's analysis of the density", "program": "our DFT code", "known_error": "In our tests on over 100 crystals, our DFT code's and VASP's mean charges of an element differed by 0.01 e in the median, and by about 0.3 e at most, in perchlorates, where our DFT code's match a calculation with all the electrons."}, "notes": ["A Bader charge is not an oxidation state: in a salt it's usually smaller, and in an alloy it also counts how the atoms share the space.", "Our own script averages the atoms' charges, and gives any maximum of the density on a bond between two like atoms of a non-metal or metalloid to those atoms.", "Electrons between the atoms, as in an electride, count as an atom's unless the density has a maximum there."], "values": {"mean_charges_e": {"Li": 0.89, "Nb": 2.21, "O": -1.44}, "mean_basin_volumes_Å3": {"Li": 3.0, "Nb": 14.1, "O": 17.3}}, "structure": {"cell": {"a": 7.634, "c": 3.266}, "sites": [["Li", "8h", 0.1573, 0.3345, 0], ["Nb", "2a", 0, 0, 0], ["O", "8h", 0.0797, 0.7587, 0]], "relaxed_in": "r²SCAN", "starting_structure": "a calculated one from the Alexandria database"}, "ground_state": {"method": "r²SCAN", "program": "our DFT code", "energy_above_hull_meV_per_atom": 106, "magnetic_order": "none"}, "run_times": {"this_property": ["Our DFT code, r²SCAN single point with Bader charges (9 atoms, 1,029 k-points): 10 s on 4 vCPUs (AMD EPYC)."]}}